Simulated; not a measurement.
{"material": "amorphous SiO₂/largely crystalline HfO₂ with an oxide layer of 75% Ba and 25% Pb", "family": "dipole layers between amorphous silica and largely crystalline hafnia", "design": {"dopant": "Pb", "codopant": "Ba", "share": 75}, "added_cations_1e14_per_cm2": {"Ba": 5.44, "Pb": 1.81}, "method": "Learned potentials made this structure. NEP89 quenched the two films, and PET-MAD relaxed them, and then, with every mass set to 25 u, melted the middle of the stack at 5000 K, held it at 3200 K for 4.5 ps, cooled it to 1400 K in 9 ps and then to 100 K, and relaxed it. r²SCAN at 500 eV (PAW, Γ point, dipole correction) then relaxed it for up to 12 steps, towards 0.12 eV/Å. Atoms tagged 0 stayed where the potentials put them, and those tagged 2 moved as one body. The undoped stacks' and crystalline oxides' values were calculated beforehand in the DFT code, with the same PAW files. A threshold shift is the vacuum step of a blank, which is the same stack with a layer of HfO₂, less this stack's.", "check_against_measurements": "This method missed its check: for six elements, differences between mean shifts were 0.32 V off, where 0.25 was allowed and predicting no change gives 0.44. That supports a large change's direction, and not its size. The other quantities are unchecked. No measured shift was compared for Ba. No measured shift was compared for Pb.", "limits": "There is no silicon channel, gate metal or fixed charge, and the layer was put at the interface by hand. The potentials have no explicit long-range electrostatics. PET-MAD's energies favour large dipoles more than r²SCAN's do, so it probably exaggerates differences between layers. The slab's free faces can set its gap. The melt's height is fixed by an assumed volume for each oxide, which the added thickness mostly repeats.", "note": "This is one small glass. Its step scatters from glass to glass by 0.6 to 1.2 V, depending on the layer, so only the mean of many is a prediction. A state's shares are as the DFT code divides it among the atoms, and another division would give other shares.", "zero_of_the_shifts": "The blank only adds HfO₂ to HfO₂, which should shift nothing, yet its vacuum step lies 0.26 ± 0.05 V from that of the stack with no layer, for an unknown cause. So the zero of these shifts is unsure by about that much, and those from the blank were mostly more negative than the measured ones.", "threshold_shift_of_all_cells_V": {"mean": -1.368, "standard_error": 0.085, "cells": 128, "mean_from_the_stack_with_no_layer": -1.103}, "r2SCAN": {"vacuum_step_hafnia_less_silica_eV": -0.195, "slab_gap_eV": 3.919, "highest_filled_state_shares": {"O": 0.93, "Si": 0.01, "Hf": 0.03, "Pb": 0.0, "Ba": 0.03}, "lowest_empty_state_shares": {"O": 0.48, "Si": 0.12, "Hf": 0.01, "Pb": 0.26, "Ba": 0.13}, "threshold_shift_V": -1.508, "largest_force_left_eV_per_angstrom": 0.196, "dopants": {"Ba": {"effective_coordination_number": 5.07, "oxygen_bond_angstrom": 2.631, "share_of_its_oxygens_on_Si": 0.69, "share_of_its_oxygens_on_Hf": 0.41}, "Pb": {"effective_coordination_number": 3.71, "oxygen_bond_angstrom": 2.391, "share_of_its_oxygens_on_Si": 0.67, "share_of_its_oxygens_on_Hf": 0.33}}, "Si_O_Si_bridges": 42, "oxygens_on_one_Si": 13, "O_O_bonds": 0}, "structure_from_the_learned_potentials": {"cell_angstrom": [10.5, 10.5, 30.0], "elements": "O O O O O Si Si Si Si O Si Si O O O O O O O O Si Si O O Si Si O O O O Si O O Si Si O O Si O O Si Si Si Si O Si O O O O O O Si Si O O O Si O O O O O Si O O O O O Si O O Hf O Hf Hf Hf Hf O O O O O O O O O O O Hf O O O O O O O O O O O O O O Hf Hf Hf O O O O O Hf Hf Hf O O O O O Hf Hf Hf Hf Hf Hf O Hf O Hf Hf O O O O O Hf Hf O O Hf O O O Pb O Ba Ba O O Ba Ba O O Pb O O Ba Ba O", "tags": "0110100111100100111001010110001111000011111110111000011100000000001110012211112111212112212221211212122112122121212112121221222211221111212221121111111111111111", "positions_angstrom": [[1.5, 6.109, 8.74], [7.992, 1.654, 12.067], [8.452, 9.556, 11.754], [9.453, 1.032, 5.413], [0.41, 4.112, 15.488], [4.208, 8.184, 6.418], [9.647, 2.476, 6.208], [0.706, 6.624, 12.31], [9.978, 9.006, 11.304], [4.755, 5.753, 12.466], [8.136, 4.694, 9.57], [3.072, 6.487, 8.607], [7.533, 4.379, 8.11], [7.234, 5.362, 10.664], [8.498, 3.562, 5.795], [2.8, 2.696, 7.732], [2.194, 1.401, 10.02], [2.406, 0.923, 12.714], [4.852, 1.976, 17.093], [9.347, 2.106, 7.771], [7.524, 4.675, 6.523], [10.092, 5.371, 14.877], [7.769, 8.031, 7.852], [6.631, 0.017, 13.591], [6.704, 9.218, 7.882], [10.451, 6.782, 9.205], [0.397, 6.203, 10.807], [3.265, 4.152, 5.648], [8.193, 6.123, 6.139], [9.105, 8.671, 5.612], [2.211, 0.273, 11.296], [8.713, 10.017, 14.978], [9.246, 0.784, 9.918], [9.18, 2.029, 11.025], [9.963, 10.041, 5.925], [0.976, 9.902, 5.405], [5.645, 8.907, 6.697], [2.952, 1.328, 8.597], [3.543, 9.844, 10.818], [0.781, 9.986, 11.213], [3.364, 5.799, 11.688], [5.811, 0.766, 17.559], [7.302, 0.187, 12.15], [7.449, 0.476, 15.006], [10.379, 8.03, 12.567], [2.338, 2.895, 6.176], [6.048, 0.198, 11.103], [2.624, 4.36, 11.515], [9.462, 5.475, 9.095], [3.351, 7.867, 7.771], [0.69, 3.065, 6.044], [9.98, 10.101, 7.547], [4.397, 5.188, 6.286], [4.918, 10.249, 10.038], [5.761, 9.073, 9.249], [0.173, 5.464, 13.291], [5.934, 4.643, 6.083], [2.359, 10.478, 6.02], [3.961, 5.355, 7.855], [3.424, 9.337, 5.598], [2.252, 0.192, 7.652], [2.692, 1.472, 5.426], [4.458, 0.77, 8.861], [8.807, 7.499, 6.745], [10.143, 7.243, 7.608], [4.354, 6.725, 5.671], [9.842, 8.212, 9.904], [8.705, 3.288, 10.163], [0.051, 2.376, 11.736], [9.003, 0.622, 8.328], [7.481, 0.161, 7.899], [3.653, 6.51, 10.158], [3.947, 5.001, 24.166], [5.097, 3.25, 24.591], [8.578, 8.256, 20.545], [3.339, 4.62, 20.6], [0.747, 7.174, 17.404], [3.957, 6.283, 17.99], [10.347, 3.26, 24.595], [6.958, 10.247, 20.913], [3.803, 7.279, 19.898], [9.123, 6.311, 20.501], [2.655, 3.258, 24.542], [2.05, 1.095, 18.834], [5.417, 5.002, 22.777], [7.248, 4.494, 18.393], [1.377, 6.6, 20.983], [5.416, 8.503, 22.774], [10.343, 10.259, 24.59], [3.063, 1.03, 20.475], [7.902, 10.257, 24.54], [7.944, 8.507, 22.583], [5.418, 1.505, 22.772], [10.438, 5.567, 18.241], [2.652, 10.255, 24.537], [1.46, 10.335, 21.011], [0.398, 0.995, 16.815], [2.696, 1.51, 22.582], [3.924, 9.76, 20.546], [2.694, 8.509, 22.578], [1.863, 8.717, 18.435], [5.094, 10.254, 24.587], [5.092, 6.752, 24.589], [10.098, 8.862, 17.208], [5.528, 3.481, 18.489], [1.282, 10.26, 23.064], [0.403, 10.382, 18.499], [7.945, 5.006, 22.585], [10.343, 6.756, 24.591], [4.038, 2.795, 19.945], [7.9, 6.76, 24.54], [5.128, 10.173, 18.446], [6.536, 3.254, 23.065], [7.869, 1.5, 20.4], [1.286, 3.26, 23.066], [5.431, 7.556, 17.869], [9.426, 0.892, 19.428], [7.947, 1.509, 22.584], [9.155, 3.703, 20.167], [7.904, 3.257, 24.542], [0.202, 5.001, 20.125], [3.945, 8.503, 24.163], [9.195, 8.507, 24.168], [7.472, 5.042, 20.308], [6.532, 6.754, 23.066], [9.198, 5.006, 24.169], [2.651, 6.759, 24.533], [3.95, 1.503, 24.166], [10.425, 6.817, 15.56], [2.147, 8.447, 20.391], [6.533, 10.255, 23.065], [0.166, 8.509, 22.778], [1.516, 3.512, 20.957], [6.695, 3.2, 20.922], [7.595, 2.06, 15.077], [4.567, 4.573, 17.14], [9.199, 1.509, 24.169], [5.486, 8.572, 19.605], [0.168, 1.512, 22.778], [2.696, 5.004, 22.58], [1.28, 6.758, 23.062], [6.672, 6.974, 20.907], [2.378, 5.049, 18.989], [0.166, 5.008, 22.776], [7.872, 8.182, 16.714], [10.357, 8.719, 19.954], [0.593, 9.795, 14.927], [9.072, 3.028, 17.091], [6.845, 1.679, 18.543], [2.54, 6.764, 16.72], [2.298, 2.957, 17.09], [0.954, 3.779, 9.655], [6.568, 10.486, 16.321], [7.56, 8.601, 18.92], [1.636, 3.119, 13.246], [5.119, 5.079, 19.729], [2.312, 6.834, 12.462], [6.7, 3.972, 13.708], [6.258, 7.373, 11.374], [8.503, 5.097, 14.821]]}, "structure_after_r2SCAN": {"cell_angstrom": [10.5, 10.5, 30.0], "elements": "O O O O O Si Si Si Si O Si Si O O O O O O O O Si Si O O Si Si O O O O Si O O Si Si O O Si O O Si Si Si Si O Si O O O O O O Si Si O O O Si O O O O O Si O O O O O Si O O Hf O Hf Hf Hf Hf O O O O O O O O O O O Hf O O O O O O O O O O O O O O Hf Hf Hf O O O O O Hf Hf Hf O O O O O Hf Hf Hf Hf Hf Hf O Hf O Hf Hf O O O O O Hf Hf O O Hf O O O Pb O Ba Ba O O Ba Ba O O Pb O O Ba Ba O", "tags": "0110100111100100111001010110001111000011111110111000011100000000001110012211112111212112212221211212122112122121212112121221222211221111212221121111111111111111", "positions_angstrom": [[1.5, 6.109, 8.74], [7.975, 1.59, 12.043], [8.424, 9.476, 11.643], [9.453, 1.032, 5.413], [0.71, 3.819, 15.303], [4.208, 8.184, 6.418], [9.647, 2.476, 6.208], [0.616, 6.472, 12.28], [9.948, 8.898, 11.288], [4.688, 5.779, 12.514], [8.186, 4.718, 9.541], [3.072, 6.487, 8.607], [7.533, 4.379, 8.11], [7.354, 5.586, 10.529], [8.498, 3.562, 5.795], [2.8, 2.696, 7.732], [2.184, 1.33, 10.022], [2.426, 0.702, 12.703], [5.337, 1.461, 17.117], [9.347, 2.106, 7.771], [7.524, 4.675, 6.523], [10.357, 5.136, 14.871], [7.769, 8.031, 7.852], [6.811, -0.119, 13.634], [6.704, 9.218, 7.882], [10.446, 6.713, 9.178], [0.312, 6.062, 10.776], [3.265, 4.152, 5.648], [8.193, 6.123, 6.139], [9.105, 8.671, 5.612], [2.194, 0.144, 11.249], [9.26, 10.331, 14.524], [9.238, 0.799, 9.905], [9.153, 2.029, 11.036], [9.963, 10.041, 5.925], [0.976, 9.902, 5.405], [5.645, 8.907, 6.697], [2.952, 1.328, 8.597], [3.52, 9.739, 10.734], [0.766, 9.858, 11.18], [3.336, 5.768, 11.674], [6.383, 0.296, 17.506], [7.328, 0.12, 12.132], [7.835, 0.426, 14.875], [10.296, 7.886, 12.541], [2.338, 2.895, 6.176], [5.989, 0.12, 11.177], [2.65, 4.324, 11.426], [9.543, 5.358, 8.945], [3.351, 7.867, 7.771], [0.69, 3.065, 6.044], [9.98, 10.101, 7.547], [4.397, 5.188, 6.286], [4.91, 10.217, 10.031], [5.777, 9.067, 9.244], [0.082, 5.26, 13.207], [5.934, 4.643, 6.083], [2.359, 10.478, 6.02], [3.961, 5.355, 7.855], [3.424, 9.337, 5.598], [2.252, 0.192, 7.652], [2.692, 1.472, 5.426], [4.458, 0.77, 8.861], [8.807, 7.499, 6.745], [10.143, 7.243, 7.608], [4.354, 6.725, 5.671], [9.853, 8.12, 9.883], [8.665, 3.316, 10.214], [0.058, 2.32, 11.706], [9.003, 0.622, 8.328], [7.481, 0.161, 7.899], [3.641, 6.524, 10.161], [4.494, 4.533, 24.089], [5.644, 2.782, 24.514], [9.134, 7.81, 20.478], [3.842, 4.156, 20.538], [1.294, 6.807, 17.249], [4.486, 5.769, 17.919], [10.894, 2.791, 24.518], [7.564, 9.757, 20.819], [4.313, 6.819, 19.764], [9.685, 5.865, 20.436], [3.202, 2.789, 24.464], [2.625, 0.627, 18.751], [5.964, 4.533, 22.7], [7.756, 4.009, 18.33], [1.952, 6.125, 20.891], [5.963, 8.035, 22.697], [10.89, 9.79, 24.512], [3.605, 0.552, 20.411], [8.448, 9.789, 24.463], [8.49, 8.039, 22.506], [5.965, 1.036, 22.695], [10.991, 5.232, 18.125], [3.199, 9.786, 24.46], [2.008, 9.873, 20.93], [0.945, 0.627, 16.739], [3.243, 1.041, 22.505], [4.487, 9.295, 20.413], [3.241, 8.04, 22.5], [2.375, 8.292, 18.331], [5.641, 9.785, 24.51], [5.639, 6.283, 24.512], [10.583, 8.516, 17.091], [6.055, 2.976, 18.488], [1.829, 9.791, 22.987], [0.934, 9.972, 18.384], [8.492, 4.537, 22.508], [10.89, 6.288, 24.514], [4.574, 2.321, 19.932], [8.447, 6.292, 24.463], [5.776, 9.579, 18.274], [7.083, 2.785, 22.988], [8.431, 1.039, 20.338], [1.832, 2.792, 22.989], [6.011, 6.982, 17.77], [9.965, 0.476, 19.317], [8.494, 1.041, 22.507], [9.723, 3.28, 20.041], [8.451, 2.789, 24.465], [0.761, 4.586, 19.999], [4.492, 8.034, 24.086], [9.742, 8.038, 24.091], [8.052, 4.582, 20.232], [7.078, 6.285, 22.988], [9.745, 4.538, 24.092], [3.198, 6.29, 24.456], [4.497, 1.035, 24.088], [10.98, 6.548, 15.409], [2.669, 7.991, 20.294], [7.08, 9.786, 22.988], [0.713, 8.04, 22.701], [2.037, 3.069, 20.874], [7.248, 2.744, 20.827], [7.694, 1.998, 15.144], [5.162, 4.077, 17.01], [9.746, 1.04, 24.092], [6.033, 8.034, 19.512], [0.715, 1.044, 22.701], [3.243, 4.535, 22.503], [1.828, 6.289, 22.985], [7.204, 6.51, 20.809], [2.901, 4.53, 18.887], [0.713, 4.539, 22.699], [8.346, 7.827, 16.659], [10.899, 8.282, 19.868], [0.993, 9.502, 14.724], [9.567, 2.617, 17.001], [7.353, 1.207, 18.535], [3.088, 6.265, 16.636], [2.814, 2.451, 17.026], [0.946, 3.721, 9.651], [7.27, 10.179, 16.261], [8.126, 8.071, 18.83], [1.72, 2.971, 13.182], [5.593, 4.61, 19.624], [2.212, 6.742, 12.443], [6.537, 4.16, 14.71], [6.214, 7.368, 11.474], [8.798, 4.997, 15.227]]}, "run_times": ["melt and quench of 2 cells with the learned potential PET-MAD, 64 runs (160 atoms): 2,989 to 5,808 s each on 4 vCPUs (AMD EPYC, Intel Xeon).", "r²SCAN relaxation, 128 runs (160 atoms): 133 to 1,210 s each on 16 vCPUs (AMD EPYC, Intel Xeon).", "HSE06 single point, 4 runs (160 atoms): 426 to 1,100 s each on 16 vCPUs (AMD EPYC, Intel Xeon)."]}